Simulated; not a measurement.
{"formula": "Ga3AlAs4", "space_group": "P-43m", "property": "a dopant's or impurity's charge states, levels and formation energy", "of": {"defect": "Mo on Al's site"}, "series": ["Guests on Al's site in Ga3AlAs4 (P-43m)", "Mo on Al's site in different crystals"], "results": {"r²SCAN": {"method": {"name": "r²SCAN supercell at one k-point, searched from several starting structures in PBEsol, corrected for its size, and set against HSE06's band edges, with the energies of the states that are stable or nearly so from a larger supercell of 96 atoms at four k-points", "program": "VASP 6.6.1 for the supercells and the alignment of the band edges, and our DFT code for the host's permittivities, gap in HSE06 and competing phases, with our own scripts for the search, the relaxations and the size correction", "known_error": "As it's run here, against 33 measured levels of 4d and 5d metals on a site (21 in Si or Ge), this method was 0.18 eV off on average, or 14% of the gap (35% at worst), and mostly too high, where guessing mid-gap is 26% off. Any that it didn't find in the gap (5) count as at its edge. That passed our mark. The tests of the method as it's run here weren't blind: the calculation, and our rules for which values count, were refined after results on those cases had been seen, though nothing was fitted to them. Formation energies were checked only for 8 interstitial 3d metals in Si, and were 0.43 eV (16%) from measured ones on average, and mostly too low.", "formation_energies": "They are VASP's, all shifted by under 0.01 eV, which is our DFT code's difference from it on single points at a charge of +1, each with its own elements. That is because VASP's PAW files here are lighter."}, "values": {"host_band_gap_in_HSE06_eV": 1.67, "stable_charges": [1, 0, -1], "transition_levels": [{"charges": "+1/0", "above_valence_band_eV": 0.95, "below_conduction_band_eV": 0.72}, {"charges": "0/-1", "above_valence_band_eV": 1.31, "below_conduction_band_eV": 0.36}], "formation_energy_with_fermi_level_at_valence_band_top_eV": {"+1": 1.48, "0": 2.43, "-1": 3.74, "-2": 5.87}, "formation_energy_with_fermi_level_in_mid_gap_eV": 2.31, "growth_for_these_energies": {"favours_the_defect": "most", "chemical_potentials_from_elements_at_0_K_eV": {"Mo": -0.36, "Al": -0.99}, "in_equilibrium_with": ["solid Mo₂As₃ from the Materials Project", "solid Mo₅As₄ from the Materials Project", "solid AlAs from the Materials Project"]}, "unpaired_electrons": {"+1": 2, "0": null, "-1": 0}, "capture_of_a_carrier": {"check_of_the_relaxation_energy": {"method": "r²SCAN in VASP, on its own structures, corrected for each cell's size", "in_the_first_supercell_at_one_k_point_eV": 0.06, "in_96_atoms_with_four_k_points_eV": 0.07}, "charge_before": 0, "captures": "hole", "zero_phonon_line_eV": 0.95, "relaxation_energy_eV": 0.06, "mean_phonon_energy_meV": null, "huang_rhys_factor": null, "classical_barrier_to_nonradiative_capture_eV": null, "emission_peak_if_radiative_eV": 0.89, "emission_width_at_300_K_eV": 0.13}, "further_charges_may_be_stable": true}, "bader_charges": {"method": "Bader's partition of r²SCAN's density in our DFT code, on VASP's structures and spins, in units of e. They are usually much smaller than formal charges.", "by_the_cell's_charge": {"+1": {"guest": 0.95, "atom_that_it_replaces": 2.1, "nearest_neighbours": [{"element": "As", "count": 4, "mean_charge": -0.75, "in_the_perfect_crystal": -1.1}]}, "0": {"guest": 0.83, "atom_that_it_replaces": 2.1, "nearest_neighbours": [{"element": "As", "count": 4, "mean_charge": -0.76, "in_the_perfect_crystal": -1.1}]}, "−1": {"guest": 0.69, "atom_that_it_replaces": 2.1, "nearest_neighbours": [{"element": "As", "count": 4, "mean_charge": -0.76, "in_the_perfect_crystal": -1.1}]}}}, "second_code": {"method": "Our DFT code repeated the stable states in r²SCAN as single points on VASP's structures and spins, with its own PAW files and its own energies of the elements. It then searched each for a lower electronic state, with the spin free and the atoms held. The structures, the band edges, any change in a larger supercell and any hydrogen-like estimate are taken from the first calculation, so those aren't checked.", "levels_above_valence_band": {"(+1/0)": {"VASP_eV": 0.95, "dft_eV": 0.96, "difference_as_percent_of_the_gap": 0.8}, "(0/−1)": {"VASP_eV": 1.31, "dft_eV": 1.32, "difference_as_percent_of_the_gap": 0.8}}, "formation_energy_from_the_elements_in_mid_gap": {"VASP_eV": 2.94, "dft_eV": 2.94, "difference_as_percent": -0.1}, "search_by_charge": {"+1": "It found no state more than 0.05 eV lower.", "0": "It found no state more than 0.05 eV lower.", "−1": "It found no state more than 0.05 eV lower."}}, "g0w0": {"method": "Our DFT code ran G₀W₀ from r²SCAN, without spin–orbit coupling, on the host's own cell, with a k-mesh of 3×3×3, and on the defect's closed shells, with the supercell's 48 sites and one k-point. A closed shell's quasiparticle gives the level with the atoms held, and our own code corrects that for the cell's size, taking its charge as a point. VASP's energy of the relaxation that follows is added where an electron leaves, and subtracted where one arrives. A level that takes several electrons at once is the mean of its steps. These levels weren't converged in the cell's size or checked against measurements, and a d or f level can depend strongly on the functional from which G₀W₀ starts.", "host's_gap_eV": 1.77, "levels": {"(0/−1)": {"r²SCAN's_level_as_percent_of_HSE06's_gap": 78, "G₀W₀'s_level_above_its_valence_band_eV": 1.41, "as_percent_of_its_gap": 80, "steps": [{"from_charge": -1, "to_charge": 0, "G₀W₀'s_level_with_the_atoms_held_eV": 1.42, "r²SCAN's_relaxation_energy_eV": 0.06, "change_in_a_larger_supercell_eV": -0.06}]}}}}, "HSE06": {"method": {"name": "HSE06 supercell at one k-point, with the atoms relaxed from where r²SCAN left them after a search in PBEsol, and also from where the other hybrid did, and corrected for its size, with r²SCAN's changes of energy in a larger supercell of 96 atoms at four k-points", "program": "Our DFT code, after the semilocal runs in VASP 6.6.1, with our own scripts for the search, the relaxations and the size correction", "known_error": "As it's run here, against 33 measured levels of 4d and 5d metals on a site (21 in Si or Ge), this method was 0.12 eV off on average, or 10% of the gap (32% at worst), and mostly too high, where guessing mid-gap is 26% off. Any that it didn't find in the gap (6) count as at its edge. That passed our mark. The tests of the method as it's run here weren't blind: the calculation, and our rules for which values count, were refined after results on those cases had been seen, though nothing was fitted to them."}, "values": {"host_band_gap_eV": 1.67, "stable_charges": [1, 0, -1], "transition_levels": [{"charges": "+1/0", "above_valence_band_eV": 0.89, "below_conduction_band_eV": 0.78}, {"charges": "0/-1", "above_valence_band_eV": 1.35, "below_conduction_band_eV": 0.32}], "capture_of_a_carrier": {"check_of_the_relaxation_energy": {"method": "r²SCAN in VASP, on its own structures, corrected for each cell's size", "in_the_first_supercell_at_one_k_point_eV": 0.06, "in_96_atoms_with_four_k_points_eV": 0.07}, "charge_before": 0, "captures": "hole", "zero_phonon_line_eV": 0.89, "relaxation_energy_eV": 0.09, "mean_phonon_energy_meV": null, "huang_rhys_factor": null, "classical_barrier_to_nonradiative_capture_eV": null, "emission_peak_if_radiative_eV": 0.8, "emission_width_at_300_K_eV": 0.16}}}, "DD-RSH-CAM": {"method": {"name": "DD-RSH-CAM supercell at one k-point, with the atoms relaxed from where r²SCAN left them after a search in PBEsol, and corrected for its size, with r²SCAN's changes of energy in a larger supercell of 96 atoms at four k-points", "program": "Our DFT code, after the semilocal runs in VASP 6.6.1, with our own scripts for the search, the relaxations and the size correction", "known_error": "As it's run here, against 31 measured levels of 4d and 5d metals on a site (21 in Si or Ge), this method was 0.17 eV off on average, or 13% of the gap (32% at worst), and mostly too high, where guessing mid-gap is 25% off. Any that it didn't find in the gap (6) count as at its edge. That passed our mark. It gave no value for 2 more. The tests of the method as it's run here weren't blind: the calculation, and our rules for which values count, were refined after results on those cases had been seen, though nothing was fitted to them."}, "values": {"host_band_gap_eV": 1.89, "stable_charges": [1, 0, -1], "transition_levels": [{"charges": "+1/0", "above_valence_band_eV": 0.89, "below_conduction_band_eV": 1.0}, {"charges": "0/-1", "above_valence_band_eV": 1.4, "below_conduction_band_eV": 0.49}], "capture_of_a_carrier": {"charge_before": 1, "captures": "electron", "zero_phonon_line_eV": 1.0, "relaxation_energy_eV": 0.21, "mean_phonon_energy_meV": 21, "huang_rhys_factor": 9.8, "classical_barrier_to_nonradiative_capture_eV": 0.75, "emission_peak_if_radiative_eV": 0.79, "emission_width_at_300_K_eV": 0.25}}}}, "formation_energy_from_the_elements_in_mid_gap": {"about": "The guest comes from its element at 0 K, and any atom that it replaces returns to its own, so no compound limits their chemical potentials. The Fermi level is in the middle of HSE06's gap, and each method has its own lowest charge there. The elements have r²SCAN's structures and magnetic orders in each method, but for weak moments and moves worth under 0.05 eV, and any change that r²SCAN found in a larger supercell is added in each. Unless it's noted otherwise, the r²SCAN and rev-vdW-DF2 values are VASP's, shifted by our DFT code's difference from it on single points in r²SCAN. The HSE06 value comes from the same code and supercells as its levels, with no dispersion forces. The rev-vdW-DF2 value comes from single points in VASP on r²SCAN's structures and spins, at each charge within 0.5 eV of the lowest in r²SCAN. HSE06's and rev-vdW-DF2's formation energies haven't been checked against measurements. The charge in mid-gap is +1 in r²SCAN, +1 in HSE06, 0 in rev-vdW-DF2. HSE06's value rests on elemental Mo, and a hybrid is poorly suited to a metal with partly filled d bands.", "r²SCAN": {"program": "VASP, shifted towards our DFT code", "charge": 1, "energy_eV": 2.94}, "HSE06": {"program": "our DFT code", "charge": 1, "energy_eV": 3.05, "by_charge_with_fermi_level_at_valence_band_top_eV": {"+1": 2.21, "0": 3.1, "−1": 4.45}}, "rev-vdW-DF2": {"program": "VASP, shifted towards our DFT code", "charge": 0, "energy_eV": 3.25}, "agreement": {"on_the_sign": "they agree", "spread_eV": 0.31, "spread_as_percent_of_the_mean_size": 10}}, "explaining_quantities": {"about": "These are for the first supercell, and the charges that came out stable, except those whose energy is only an estimate. Each functional relaxes from the last one's structure, and stops once it's predicted to gain under 8 meV more (16 in r²SCAN, after its first step), so distances may be a few hundredths of an Å off its own minimum, or still the last one's. One k-point can split bonds that should be equal, by as much as 6% for a soft centre in a narrow gap, and so a splitting of that size doesn't show a real distortion. A guest's move off its site may be false too. Orbitals are Kohn–Sham ones at the supercell's one k-point, which misses the band edges, and count from that functional's own valence-band top with no correction for the cell's charge, so they aren't transition levels. The nearest atoms needn't all be bonded.", "host_band_edges_on_r²SCAN's_structure_with_the_mean_potentials_aligned": {"r²SCAN": {"valence_band_top_eV": 0.0, "conduction_band_bottom_eV": 1.28}, "HSE06": {"valence_band_top_eV": -0.18, "conduction_band_bottom_eV": 1.49}}, "host_static_permittivity_in_r²SCAN_principal_values": [12.6, 12.6, 12.6], "r²SCAN": {"moments_and_shares": "within VASP's atomic spheres", "nearest_atoms_of_the_replaced_atom_Å": {"As": [2.45, 2.45, 2.45, 2.45]}, "by_charge": {"+1": {"nearest_atoms_Å": {"As": [2.48, 2.48, 2.48, 2.49]}, "guest_off_its_site_Å": 0.01, "largest_move_of_a_host_atom_Å": 0.05, "the_cell's_moment_μB": 2, "moment_on_the_guest_μB": 1.71, "highest_filled_orbital": {"eV": -0.48, "percent_on_the_guest": 45}, "lowest_empty_orbital": {"eV": 1.05, "percent_on_the_guest": 72}}, "0": {"is_settled": false, "nearest_atoms_Å": {"As": [2.46, 2.46, 2.47, 2.47]}, "guest_off_its_site_Å": 0.01, "largest_move_of_a_host_atom_Å": 0.03, "the_cell's_moment_μB": 1, "moment_on_the_guest_μB": 0.85, "highest_filled_orbital": {"eV": 0.75, "percent_on_the_guest": 73}, "lowest_empty_orbital": {"eV": 1.25, "percent_on_the_guest": 72}}, "-1": {"nearest_atoms_Å": {"As": [2.44, 2.44, 2.45, 2.45]}, "guest_off_its_site_Å": 0.01, "largest_move_of_a_host_atom_Å": 0.02, "the_cell's_moment_μB": 0, "highest_filled_orbital": {"eV": 0.96, "percent_on_the_guest": 73}, "lowest_empty_orbital": {"eV": 1.77, "percent_on_the_guest": 38}}}}, "HSE06": {"moments_and_shares": "Hirshfeld's and Voronoi's, in our DFT code", "nearest_atoms_of_the_replaced_atom_Å": {"As": [2.45, 2.45, 2.45, 2.45]}, "by_charge": {"+1": {"nearest_atoms_Å": {"As": [2.47, 2.47, 2.47, 2.47]}, "guest_off_its_site_Å": 0.02, "largest_move_of_a_host_atom_Å": 0.04, "the_cell's_moment_μB": 2, "moment_on_the_guest_μB": 1.72, "highest_filled_orbital": {"eV": -0.63, "percent_on_the_guest": 17}, "lowest_empty_orbital": {"eV": 1.41, "percent_on_the_guest": 37}}, "0": {"nearest_atoms_Å": {"As": [2.46, 2.46, 2.46, 2.46]}, "guest_off_its_site_Å": 0.01, "largest_move_of_a_host_atom_Å": 0.02, "the_cell's_moment_μB": 1, "moment_on_the_guest_μB": 0.85, "highest_filled_orbital": {"eV": 0.46, "percent_on_the_guest": 56}, "lowest_empty_orbital": {"eV": 1.79, "percent_on_the_guest": 49}}, "-1": {"nearest_atoms_Å": {"As": [2.44, 2.44, 2.44, 2.44]}, "guest_off_its_site_Å": 0.01, "largest_move_of_a_host_atom_Å": 0.03, "the_cell's_moment_μB": 0, "highest_filled_orbital": {"eV": 0.77, "percent_on_the_guest": 56}, "lowest_empty_orbital": {"eV": 2.18, "percent_on_the_guest": 19}}}}, "DD-RSH-CAM": {"moments_and_shares": "Hirshfeld's and Voronoi's, in our DFT code", "nearest_atoms_of_the_replaced_atom_Å": {"As": [2.45, 2.45, 2.45, 2.45]}, "by_charge": {"+1": {"nearest_atoms_Å": {"As": [2.46, 2.47, 2.47, 2.47]}, "guest_off_its_site_Å": 0.02, "largest_move_of_a_host_atom_Å": 0.04, "the_cell's_moment_μB": 2, "moment_on_the_guest_μB": 1.8, "highest_filled_orbital": {"eV": -0.66, "percent_on_the_guest": 9}, "lowest_empty_orbital": {"eV": 1.47, "percent_on_the_guest": 36}}, "0": {"nearest_atoms_Å": {"As": [2.49, 2.5, 2.5, 2.5]}, "guest_off_its_site_Å": 0.15, "largest_move_of_a_host_atom_Å": 0.17, "the_cell's_moment_μB": 3, "moment_on_the_guest_μB": 2.41, "highest_filled_orbital": {"eV": 0.52, "percent_on_the_guest": 33}, "lowest_empty_orbital": {"eV": 1.79, "percent_on_the_guest": 38}}, "-1": {"nearest_atoms_Å": {"As": [2.52, 2.53, 2.54, 2.54]}, "guest_off_its_site_Å": 0.05, "largest_move_of_a_host_atom_Å": 0.15, "the_cell's_moment_μB": 4, "moment_on_the_guest_μB": 3.0, "highest_filled_orbital": {"eV": 0.92, "percent_on_the_guest": 38}, "lowest_empty_orbital": {"eV": 2.01, "percent_on_the_guest": 37}}}}}, "structure": {"host": {"relaxed_in": "r²SCAN", "relaxed_by": "our DFT code", "cell": {"a": 5.671}, "sites": [["Ga", "3c", 0, 0.5, 0.5], ["Al", "1a", 0, 0, 0], ["As", "4e", 0.2498, 0.2498, 0.2498]], "starting_structure": "an ordered model of a disordered alloy, made by putting other elements into a structure from the Materials Project or the Crystallography Open Database and relaxing it with the learned potential PET-OMat"}, "defect_in_r²SCAN": {"supercell_vectors_Å": [[-5.671, -5.671, 5.671], [-5.671, 5.671, 5.671], [-5.671, 0.0, -11.342]], "the_16_nearest_atoms_from_the_guest_by_charge_Å": {"+1": [["As", 1.44, 1.43, 1.43], ["As", 1.43, -1.44, -1.43], ["As", -1.43, 1.43, -1.45], ["As", -1.43, -1.45, 1.43], ["Ga", -2.85, 0.02, 2.85], ["Ga", -0.01, 2.85, 2.85], ["Ga", -2.85, 2.85, 0.02], ["Ga", 0.05, -2.86, 2.84], ["Ga", -2.84, -2.86, -0.04], ["Ga", 2.86, -2.86, 0.03], ["Ga", -0.03, -2.86, -2.86], ["Ga", 2.86, 2.85, -0.03], ["Ga", 0.03, 2.85, -2.87], ["Ga", 2.86, 0.02, -2.86], ["Ga", 2.87, -0.04, 2.85], ["Ga", -2.86, -0.04, -2.87]], "0, not settled": [["As", 1.43, 1.42, 1.41], ["As", -1.42, 1.42, -1.43], ["As", 1.42, -1.43, -1.42], ["As", -1.42, -1.44, 1.42], ["Ga", -2.83, 0.01, 2.84], ["Ga", 0.01, 2.85, 2.84], ["Ga", 2.86, -0.02, 2.83], ["Ga", 0.02, -2.86, 2.84], ["Ga", -2.84, -0.02, -2.85], ["Ga", -2.84, 2.85, 0.0], ["Ga", 2.85, 0.01, -2.85], ["Ga", -0.01, -2.85, -2.85], ["Ga", 0.01, 2.85, -2.85], ["Ga", -2.84, -2.86, -0.01], ["Ga", 2.85, -2.86, -0.01], ["Ga", 2.85, 2.85, -0.02]], "-1": [["As", 1.41, 1.41, 1.4], ["As", -1.41, 1.41, -1.41], ["As", 1.42, -1.41, -1.41], ["As", -1.42, -1.41, 1.41], ["Ga", 2.84, 0.02, 2.83], ["Ga", -0.01, -2.84, 2.83], ["Ga", 0.01, 2.85, 2.82], ["Ga", 0.01, -2.83, -2.84], ["Ga", -2.83, 0.02, -2.84], ["Ga", 2.84, -2.84, -0.02], ["Ga", -2.84, -2.84, 0.01], ["Ga", -2.84, 0.0, 2.84], ["Ga", 2.84, 0.0, -2.84], ["Ga", 2.83, 2.85, 0.0], ["Ga", -2.83, 2.85, -0.02], ["Ga", -0.01, 2.85, -2.83]]}}}, "notes": {"on all the methods": ["Charges from +3 to −3 were calculated, in a supercell of 48 atoms whose images lie 9.8 Å apart. There, at one mean-value k-point, away from Γ, VASP relaxed 43 defect structures with PBEsol, and then, with r²SCAN, the best at each charge that the defect held. A relaxation stops, often at its first step in the second functional, once it is predicted to gain under 4 meV more in the first or 8 meV in the second (16 after its first step), and that gain is counted. One that runs out of steps may have up to 50 meV left. The size correction (after Kumagai and Oba) uses a static permittivity of 12.6. Of the structures in PBEsol, 16 began from random distortions, at charges of +1, 0, −1 and −2. Where PBEsol left other forms near the best there, the lowest few were relaxed in r²SCAN too. That stage found no clearly lower state that is counted.", "Only the nearest neighbours are listed, so longer bonds may be left out.", "Every value leaves out spin–orbit coupling, which in r²SCAN narrows the host's gap by 0.10 eV (8%).", "The host was relaxed with its symmetry kept. On a coarser k-mesh that both codes took, VASP's gap with the supercell's PAW files differs from our DFT code's in HSE06 by −0.017 eV (−1.0%), and in DD-RSH-CAM by −0.084 eV (−4.5%). The conduction-band bottom is set by our DFT code's gap, so depths below it from VASP's cells would change by as much against VASP's own.", "DD-RSH-CAM's share of exact exchange comes from the electronic permittivity in r²SCAN, and wasn't made self-consistent. Fitted to the screening in the random-phase approximation on r²SCAN's bands, its inverse range is 1.20 Å⁻¹.", "The search can still miss a lower structure. In 91 settled defects of a random sample, twelve further random starting structures at each charge that they held lowered the least energy at some Fermi level by over 0.1 eV in 11, in r²SCAN's first supercell. The median of those falls was 0.4 eV (17% of the gap), and the largest 1.9 eV. Counting unstable charges too, 27 of 424 states fell by over 0.1 eV. This record's values include no such further random structures.", "To scale any error here, 0.1 eV is 6% of this crystal's gap in HSE06. The tests and other runs of ours that the methods' notes cite mostly used earlier builds of the programs."], "on r²SCAN": ["At a charge of −2, HSE06's search found another spin lower, by up to 0.36 eV. That may not have been run or counted in r²SCAN, so its energy there may be too high, and a level wrong or missing.", "Aligned by the mean electrostatic potential, HSE06's valence-band top lies 0.18 eV below r²SCAN's, and its conduction-band bottom 0.21 eV above r²SCAN's, whose gap is 1.28 eV with the supercell's settings. Unless it is said below, a deep level stays put while those edges move, so its depth changes by that edge's shift.", "With r²SCAN, VASP also relaxed the states that are stable or nearly so in a larger supercell, of 96 atoms whose images lie 13.9 Å apart, and corrected them likewise. That changed their energies by −0.20 eV at +1, −0.18 eV at 0 and −0.24 eV at −1. In that cell they and the perfect crystal were last relaxed with four k-points in place of one, which by itself changed their energies by up to 0.09 eV. The results include those changes, while the structures and the relaxation that follows a capture are the first cell's. Any other charge takes the change of the nearest one that was repeated. Counting from the valence-band top, the first cell alone gave (+1/0) at 0.93 eV; (0/−1) at 1.37 eV. A still larger cell might move the formation energy by up to as much again, either way.", "At a charge of +1, with two unpaired electrons and 83% of the atoms' spin on one Mo, it has 4 As at 2.48 Å, where Al had 4 As at 2.45 Å. At a charge of 0, with one unpaired electron and 84% of the atoms' spin on one Mo, it has 4 As at 2.47 Å, where Al had 4 As at 2.45 Å. At a charge of −1, it has 4 As at 2.44 Å, where Al had 4 As at 2.45 Å.", "These energies put the crystal 3 meV per atom above its competing phases of other formulas, which is within the functional's error, so it is taken as level with them, which narrows the chemical potentials' range or fixes them.", "At a charge of 0 the defect can capture a hole from the valence-band top, which frees 0.95 eV. The atoms then move, by 1.0 amu^½ Å in mass-weighted distance, and give 0.06 eV to phonons, so the emission peaks at 0.89 eV. Of that relaxation, 0.03 eV is the correction for the cell's size, mostly for the ions' polarisation beyond it. The motion and its forces are only those within the cell. They relax too little within the cell for the phonons' energy to be told from noise, but by a classical estimate the band is 0.13 eV wide at half its height at 300 K. As it came, that energy is 25 meV, for a Huang–Rhys factor of 2.4, which is only for information. The two states' parabolas cross 3.2 eV up, which is the classical barrier to capture without light. Any error in HSE06's gap passes into these energies. This isn't the light of a transition within Mo's own d or f shells, which wasn't calculated. With so little relaxation the barrier can't be told from noise either. In our tests of an earlier version of this method in GaN, emission peaks were 0.15 to 0.9 eV too low, or 4 to 26% of its gap.", "Where Mo has a partly filled d or f shell, its levels are less sure, since r²SCAN misplaces such a shell. The spin isn't settled, since in the first supercell, with three unpaired electrons the charge of 0 lies only about 0.05 eV higher than with one.", "With the Fermi level at the valence-band top, the formation energy is 2.71 eV at a charge of +3 and 8.28 eV at −3. By these runs those charges are never stable, and in a larger cell the defect may not keep them.", "The chemical potentials rest on energies at 0 K in r²SCAN, by our DFT code, of the elements, the host and any competing phases, each relaxed within its symmetry and searched for lower magnetic states in small cells. Those phases were picked from lists of known and predicted crystals by earlier calculations and learned potentials' estimates, so one may have been missed. Unmeasured cells that seem to be only the host with a little of the guest weren't counted."], "on HSE06": ["Our DFT code then relaxed the perfect cell and twelve of the defect's structures in HSE06, on the same lattice. The perfect cell's atoms hardly moved. The valence-band top and the gap of 1.67 eV are HSE06's by our DFT code for the crystal's own cell, whose atoms were relaxed likewise, but on a k-mesh and with its symmetry kept. That hardly changed the gap.", "At each structure's end our DFT code searched for a lower electronic state, with the net spin free. The atoms were held in that search, so it can miss a state that is lower only once they have moved. At a charge of −2 the state that counts is that search's, with five unpaired electrons, and lies 0.36 eV below the state with three unpaired electrons from which the search began, which is part of its gain on relaxing.", "At a charge of 0 the defect was also relaxed from the structure and spin that it has in DD-RSH-CAM, which gave no clearly lower state that it holds tightly. At a charge of −1 the defect was also relaxed from the structure and spin that it has in DD-RSH-CAM, which gave no clearly lower state that it holds tightly.", "With r²SCAN, VASP also relaxed the states that are stable or nearly so in a larger supercell, of 96 atoms whose images lie 13.9 Å apart, and corrected them likewise. That changed their energies by −0.20 eV at +1, −0.18 eV at 0 and −0.24 eV at −1. In that cell they and the perfect crystal were last relaxed with four k-points in place of one, which by itself changed their energies by up to 0.09 eV. HSE06 wasn't run in that cell, and its energies at those charges are given the same changes. Any other charge takes the change of the nearest one that was repeated.", "As the Fermi level rises through the gap, the defect's charge goes from +1 to 0, then −1. (+1/0) lies 0.89 eV above the valence-band top and 0.78 eV below the conduction-band bottom. (0/−1) lies 1.35 eV above the valence-band top and 0.32 eV below the conduction-band bottom.", "Counting from the valence-band top, the study from r²SCAN's energies, in the same gap, has (+1/0) at 0.95 eV; (0/−1) at 1.31 eV.", "At a charge of +1, with two unpaired electrons and 86% of the atoms' spin on one Mo, it has 4 As at 2.47 Å, where Al had 4 As at 2.45 Å. At a charge of 0, with one unpaired electron and 84% of the atoms' spin on one Mo, it has 4 As at 2.46 Å, where Al had 4 As at 2.45 Å. At a charge of −1, it has 4 As at 2.44 Å, where Al had 4 As at 2.45 Å.", "The defect's own relaxation in HSE06 gained 0.02 eV at +3, 0.01 eV at +2, 0.00 eV at +1, 0.00 eV at 0, 0.00 eV at −1, 0.36 eV at −2 and 0.01 eV at −3.", "At a charge of 0 the defect can capture a hole from the valence-band top, which frees 0.89 eV. The atoms then move, by 1.1 amu^½ Å in mass-weighted distance, and give 0.09 eV to phonons, so the emission peaks at 0.80 eV. Of that relaxation, 0.03 eV is the correction for the cell's size, mostly for the ions' polarisation beyond it. The motion and its forces are only those within the cell. They relax too little within the cell for the phonons' energy to be told from noise, but by a classical estimate the band is 0.16 eV wide at half its height at 300 K. As it came, that energy is 25 meV, for a Huang–Rhys factor of 3.5, which is only for information. The two states' parabolas cross 1.9 eV up, which is the classical barrier to capture without light. Any error in HSE06's gap passes into these energies. This isn't the light of a transition within Mo's own d or f shells, which wasn't calculated. With so little relaxation the barrier can't be told from noise either. This hybrid's light, as it's calculated here, wasn't checked against measurement.", "Where Mo has a partly filled d or f shell, its levels are less sure, since its starting structures and spins come from semilocal functionals, and a hybrid too can misplace such a shell."], "on DD-RSH-CAM": ["Our DFT code then relaxed the perfect cell and ten of the defect's structures in DD-RSH-CAM, on the same lattice. The perfect cell's atoms moved by up to 0.01 Å, which gained 0.01 eV, and the defect's structures were given the same moves beforehand. The valence-band top and the gap of 1.89 eV are DD-RSH-CAM's by our DFT code for the crystal's own cell, whose atoms were relaxed likewise, but on a k-mesh and with its symmetry kept. That widened the gap by 0.01 eV. DD-RSH-CAM's share of exact exchange falls from 100% at short range to 9% at long range, which is the inverse of the crystal's electronic permittivity, and is half way between at 0.4 Å.", "At each structure's end our DFT code searched for a lower electronic state, with the net spin free. The atoms were held in that search, so it can miss a state that is lower only once they have moved. At a charge of −1 the state that counts is that search's, with four unpaired electrons, and lies 0.28 eV below the state with two unpaired electrons from which the search began, which is part of its gain on relaxing. At a charge of −2 the state that counts is that search's, with five unpaired electrons, and lies 0.40 eV below the state with one unpaired electron from which the search began, which is part of its gain on relaxing.", "With r²SCAN, VASP also relaxed the states that are stable or nearly so in a larger supercell, of 96 atoms whose images lie 13.9 Å apart, and corrected them likewise. That changed their energies by −0.20 eV at +1, −0.18 eV at 0 and −0.24 eV at −1. In that cell they and the perfect crystal were last relaxed with four k-points in place of one, which by itself changed their energies by up to 0.09 eV. DD-RSH-CAM wasn't run in that cell, and its energies at those charges are given the same changes. Any other charge takes the change of the nearest one that was repeated.", "As the Fermi level rises through the gap, the defect's charge goes from +1 to 0, then −1. (+1/0) lies 0.89 eV above the valence-band top and 1.00 eV below the conduction-band bottom. (0/−1) lies 1.40 eV above the valence-band top and 0.49 eV below the conduction-band bottom.", "Counting from the valence-band top, the study from r²SCAN's energies, in HSE06's gap of 1.7 eV, has (+1/0) at 0.95 eV; (0/−1) at 1.31 eV. That puts (+1/0) 0.72 eV and (0/−1) 0.36 eV below HSE06's conduction-band bottom.", "At a charge of +1, with two unpaired electrons and 89% of the atoms' spin on one Mo, it has 4 As at 2.47 Å, where Al had 4 As at 2.45 Å. At a charge of 0, with three unpaired electrons and 80% of the atoms' spin on one Mo, it has 4 As at 2.50 Å, where Al had 4 As at 2.45 Å. At a charge of −1, with four unpaired electrons and 75% of the atoms' spin on one Mo, it has 4 As at 2.52 to 2.54 Å, where Al had 4 As at 2.45 Å.", "The defect's own relaxation in DD-RSH-CAM gained 0.01 eV at +3, 0.01 eV at +2, 0.00 eV at +1, 0.01 eV at 0, 0.29 eV at −1, 0.41 eV at −2 and 0.01 eV at −3.", "At a charge of +1 the defect can capture an electron from the conduction-band bottom, which frees 1.00 eV. The atoms then move, by 3.3 amu^½ Å in mass-weighted distance, and give 0.21 eV to phonons, so the emission peaks at 0.79 eV. Of that relaxation, 0.03 eV is the correction for the cell's size, mostly for the ions' polarisation beyond it. The motion and its forces are only those within the cell. By the forces that set off that motion, the phonons' mean energy is 21 meV, and so the Huang–Rhys factor is 9.8. That makes the band 0.16 eV wide at half its height in the cold, and 0.25 eV at 300 K. The two states' parabolas cross 0.75 eV up, which is the classical barrier to capture without light. Any error in DD-RSH-CAM's gap passes into these energies. Stiff modes rule the phonons' mean energy, so the Huang–Rhys factor is a lower bound. This isn't the light of a transition within Mo's own d or f shells, which wasn't calculated. This hybrid's light, as it's calculated here, wasn't checked against measurement. This capture's relaxation rests on one k-point in the first supercell, and has no usable check on more. ", "Where Mo has a partly filled d or f shell, its levels are less sure, since its starting structures and spins come from semilocal functionals, and a hybrid too can misplace such a shell."]}, "run_times": ["HSE06 single point, with a search for lower states, in our DFT code, 2 runs (48 atoms): 113 to 185 s each on 8 vCPUs (AMD EPYC).", "HSE06 relaxation, with a search for lower states, in our DFT code, 13 runs (48 atoms): 70 to 1,401 s each on 8 vCPUs (AMD EPYC, Intel Xeon).", "HSE06 band edges of the host in our DFT code (8 atoms): 5 s on 16 vCPUs (AMD EPYC).", "HSE06 relaxation of the host's own cell in our DFT code (8 atoms): 14 s on 8 vCPUs (AMD EPYC).", "HSE06 band edges of the host in our DFT code (8 atoms): 12 s on 8 vCPUs (AMD EPYC).", "DD-RSH-CAM single point, with a search for lower states, in our DFT code, 2 runs (48 atoms): 141 to 353 s each on 8 vCPUs (AMD EPYC).", "DD-RSH-CAM relaxation, with a search for lower states, in our DFT code, 12 runs (48 atoms): 105 to 1,900 s each on 8 vCPUs (AMD EPYC, Intel Xeon).", "DD-RSH-CAM band edges of the host in our DFT code (8 atoms): 8 s on 16 vCPUs (AMD EPYC).", "DD-RSH-CAM relaxation of the host's own cell in our DFT code (8 atoms): 29 s on 8 vCPUs (Intel Xeon).", "DD-RSH-CAM band edges of the host in our DFT code (8 atoms): 76 s on 8 vCPUs (Intel Xeon).", "HSE06 single point of a reference in our DFT code, 2 runs (1 atoms): 11 s each on 8 vCPUs (AMD EPYC).", "r²SCAN single point, with a search for lower states, in our DFT code, 4 runs (48 atoms): 39 to 219 s each on 8 vCPUs (AMD EPYC, Intel Xeon).", "r²SCAN single point of a reference in our DFT code, 2 runs (1 atoms): 3 to 4 s each on 8 vCPUs (AMD EPYC).", "G₀W₀ of the host in our DFT code (8 atoms): 11 s on 16 vCPUs (AMD EPYC).", "G₀W₀ of a doped supercell in our DFT code (48 atoms): 119 s on 16 vCPUs (Intel Xeon)."]}